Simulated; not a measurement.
{"material": "amorphous In₅₄Al₂₅W₁₂Zn₉ oxide", "family": "amorphous oxide semiconductors", "design": {"base": "In", "second": "W", "second_percent": 12, "third": "Zn", "third_percent": 9, "fourth": "Al", "fourth_percent": 25}, "nominal_atomic_percent": {"Al": 9.49, "In": 20.49, "O": 62.05, "W": 4.55, "Zn": 3.42}, "method": "One cell of this glass, which learned potentials quenched from the melt and DFT then relaxed. One cell's values scatter about the glass's. Springs kept the hot anions from pairing. So fast a quench leaves more disorder than a real glass has, and the composition may really crystallise or unmix. VASP then calculated the cells in r²SCAN+rVV10 at one k-point, without spin. A learned potential proposes how the ions follow a strain or a field, and directions in which it slides are pinned. That can leave one cell's modulus a fifth too high. The moduli are Voigt's averages, an upper bound. Neighbours are counted within 1.32 times the cation's usual distance to its three nearest anions, and their means are over the cations. The mean bond length averages each kind of bond's median. The formation energy is from the elements' crystals and molecules, with no correction. The electrons' responses are plain r²SCAN's. The spectrum is of independent electrons on a finer mesh, with the empty bands raised by HSE06's shift. Tauc's line is fitted where α is 30,000 to 200,000 per cm, and no gap is given where it ends well below the cells' lowest transitions. The index is at 633 nm, from ε∞ in a finite field, with that spectrum's dispersion.", "check_against_measurements": {"summary": "Against measurements on dense films and bulk glasses of oxides and oxynitrides, this method's mean error, and its root-mean-square error in a change, were: density 1% low and 5% (45 cases); Young's modulus 18% low and 21% (29 cases); index 1% high and 3% (34 cases); dielectric constant κ 3% low and 37% (76 cases); Tauc gap 13% low and 23% (31 cases, and 1 with no value). Over amorphous materials of all sorts, they were 1% high and 2% for 50 bond lengths, and 1% high and 13% for 53 coordination numbers. No formation energy or thermal conductivity was compared.", "properties": {"density": {"bar": "met", "least_change_taken_as_resolved": "12%"}, "Young's modulus": {"bar": "missed, with an error in a change of 21% (23% among films), against a bar of 11% and 64% for predicting no change", "least_change_taken_as_resolved": "26%"}, "refractive index": {"bar": "missed, with an error in a change of 4.1% among films, against a bar of 3.5% and 19% for predicting no change", "least_change_taken_as_resolved": "7%"}, "dielectric constant κ": {"bar": "missed, with an error in a change of 37% (45% among films), against a bar of 15% and 90% for predicting no change", "least_change_taken_as_resolved": "57%"}, "mean bond length": {"bar": "missed, with an error in a change of 2.7% among films, against a bar of 2% and 22% for predicting no change", "least_change_taken_as_resolved": "4%"}, "mean coordination number": {"bar": "missed, with an error in a change of 13% (15% among films), against a bar of 10% and 69% for predicting no change", "least_change_taken_as_resolved": "17%"}}}, "atoms_in_the_cell": {"Al": 9, "In": 21, "O": 63, "W": 5, "Zn": 3}, "density_g_per_cm3": 6.214, "youngs_modulus_gpa": 92.163, "mean_coordination": 5.368, "mean_bond_length_angstrom": 2.04, "formation_energy_ev_per_atom": -2.181, "static_dielectric_constant": 17.242, "refractive_index": 2.021, "tauc_gap_ev": 3.602, "bulk_modulus_gpa": 96.252, "shear_modulus_gpa": 34.379, "electronic_dielectric_constant": 3.906, "hse06_gap_between_levels_at_gamma_ev": 3.153, "failures": [], "structure_from_the_learned_potential": {"cubic_cell_side_angstrom": 10.903, "positions_angstrom": {"Al": [[7.981, 0.015, 1.602], [8.109, 9.343, 4.657], [5.102, 0.812, 2.785], [5.632, 6.765, 4.356], [1.034, 6.204, 0.483], [8.666, 6.359, 4.127], [8.452, 2.587, 1.009], [0.653, 2.018, 1.476], [2.676, 1.812, 10.53]], "In": [[7.048, 3.446, 3.767], [4.134, 6.989, 1.007], [5.867, 9.051, 2.675], [3.371, 4.49, 9.432], [9.952, 1.49, 4.061], [1.869, 10.137, 1.735], [5.791, 1.043, 10.373], [0.179, 8.925, 4.805], [1.073, 6.288, 6.949], [9.802, 8.415, 1.728], [10.001, 0.621, 10.119], [3.939, 3.588, 1.786], [4.586, 6.88, 7.594], [9.174, 4.074, 6.476], [10.551, 3.776, 9.482], [5.56, 9.985, 6.042], [1.253, 2.339, 7.368], [10.687, 8.368, 9.31], [3.538, 9.349, 9.737], [2.314, 1.451, 4.143], [7.157, 5.777, 1.436]], "O": [[1.744, 5.3, 5.167], [1.279, 5.842, 2.278], [8.34, 5.814, 5.802], [3.306, 8.916, 0.872], [7.964, 3.962, 1.962], [7.939, 3.472, 10.364], [10.25, 1.988, 8.448], [6.507, 8.264, 4.746], [0.418, 10.202, 6.594], [2.788, 3.605, 3.697], [8.813, 6.746, 2.314], [4.685, 6.114, 5.655], [9.566, 10.511, 4.818], [6.329, 9.791, 9.709], [2.684, 5.795, 0.055], [5.233, 4.745, 8.325], [7.927, 9.565, 2.836], [0.181, 4.316, 7.34], [1.23, 0.653, 0.17], [2.129, 2.826, 1.073], [6.064, 2.509, 8.875], [0.168, 3.244, 2.842], [6.91, 5.696, 3.704], [4.248, 2.879, 10.676], [6.76, 5.826, 10.143], [4.623, 7.466, 3.06], [8.643, 2.814, 4.965], [8.49, 1.477, 2.496], [8.654, 5.038, 8.45], [1.836, 8.926, 8.631], [4.695, 7.575, 9.676], [3.377, 0.631, 2.537], [10.292, 7.317, 7.613], [3.823, 0.439, 10.132], [9.662, 10.06, 8.768], [1.872, 2.962, 9.316], [5.325, 1.064, 6.848], [0.463, 7.888, 0.296], [2.353, 0.539, 7.792], [10.161, 2.427, 0.438], [4.094, 9.071, 7.241], [5.479, 2.493, 2.712], [8.487, 7.945, 10.1], [1.707, 8.103, 5.972], [7.799, 1.114, 0.094], [5.543, 3.343, 5.309], [0.782, 2.142, 5.358], [9.251, 7.963, 4.67], [7.608, 9.977, 6.283], [0.658, 8.843, 2.831], [7.152, 3.643, 7.196], [2.835, 10.599, 5.305], [6.036, 10.882, 1.5], [10.712, 5.358, 10.593], [9.465, 10.223, 0.834], [3.519, 3.195, 6.973], [0.708, 0.809, 2.815], [2.774, 5.922, 8.016], [6.716, 7.5, 8.035], [5.105, 5.226, 1.472], [10.245, 5.345, 4.16], [5.556, 10.689, 4.098], [6.301, 7.807, 0.844]], "W": [[7.077, 4.33, 9.072], [2.19, 9.888, 6.89], [5.345, 2.812, 7.048], [0.914, 4.72, 3.604], [6.738, 8.065, 9.854]], "Zn": [[3.598, 4.542, 5.349], [9.319, 10.513, 6.965], [8.444, 6.932, 7.31]]}}, "structure_relaxed_by_dft": {"cubic_cell_side_angstrom": 10.848, "positions_angstrom": {"Al": [[7.985, 0.001, 1.56], [8.023, 9.337, 4.568], [5.172, 0.823, 2.785], [5.589, 6.707, 4.331], [1.055, 6.226, 0.491], [8.629, 6.318, 4.124], [8.36, 2.59, 1.02], [0.614, 1.996, 1.447], [2.65, 1.778, 10.455]], "In": [[7.046, 3.431, 3.746], [4.16, 6.937, 1.002], [5.812, 8.994, 2.595], [3.251, 4.478, 9.402], [9.895, 1.559, 4.053], [1.842, 10.056, 1.682], [5.781, 1.061, 10.345], [0.16, 8.97, 4.774], [1.007, 6.244, 6.897], [9.75, 8.371, 1.703], [9.943, 0.576, 10.018], [3.92, 3.579, 1.74], [4.558, 6.809, 7.596], [9.016, 4.192, 6.53], [10.566, 3.74, 9.425], [5.53, 9.871, 5.982], [1.191, 2.278, 7.287], [10.6, 8.177, 9.269], [3.596, 9.29, 9.688], [2.354, 1.384, 4.133], [7.183, 5.703, 1.428]], "O": [[1.747, 5.332, 5.113], [1.126, 5.781, 2.26], [8.224, 5.933, 5.846], [3.353, 8.886, 0.891], [8.161, 3.993, 2.063], [7.174, 3.414, 10.699], [10.194, 1.893, 8.355], [6.455, 8.222, 4.668], [0.493, 10.306, 6.406], [2.75, 3.586, 3.653], [8.831, 6.685, 2.32], [4.677, 6.057, 5.654], [9.372, 10.565, 4.828], [6.269, 9.722, 9.684], [2.695, 5.701, 0.18], [5.128, 4.784, 8.431], [7.916, 9.465, 2.744], [0.157, 4.281, 7.27], [1.2, 0.653, 0.149], [2.112, 2.782, 1.066], [6.026, 2.407, 8.734], [0.111, 3.2, 2.804], [6.886, 5.663, 3.694], [4.202, 2.859, 10.578], [6.843, 5.866, 10.089], [4.556, 7.418, 3.063], [8.575, 2.829, 5.04], [8.412, 1.471, 2.485], [8.637, 4.442, 8.69], [1.855, 8.879, 8.578], [4.682, 7.481, 9.684], [3.449, 0.549, 2.583], [10.154, 7.279, 7.5], [3.812, 0.43, 10.09], [9.683, 9.93, 8.672], [1.821, 2.92, 9.248], [5.382, 1.003, 6.718], [0.548, 7.929, 0.324], [2.313, 0.532, 7.792], [10.068, 2.501, 0.379], [4.121, 8.986, 7.255], [5.522, 2.5, 2.599], [8.503, 7.972, 10.18], [1.673, 8.108, 5.972], [7.844, 1.069, 0.028], [5.463, 3.255, 5.182], [0.821, 2.208, 5.257], [9.198, 7.962, 4.64], [7.638, 9.58, 6.379], [0.661, 8.792, 2.836], [6.921, 3.819, 7.141], [3.053, 10.54, 5.359], [6.051, 10.836, 1.464], [10.821, 5.546, 10.218], [9.53, 10.222, 0.868], [3.491, 3.152, 6.929], [0.723, 0.785, 2.804], [2.698, 5.929, 8.004], [6.671, 7.476, 8.02], [5.142, 5.181, 1.483], [10.148, 5.249, 4.255], [5.797, 10.683, 4.08], [6.287, 7.75, 0.864]], "W": [[6.88, 4.244, 9.135], [2.22, 9.809, 6.888], [5.295, 2.749, 6.936], [0.868, 4.657, 3.611], [6.753, 7.996, 9.812]], "Zn": [[3.569, 4.521, 5.277], [9.33, 10.526, 6.914], [8.309, 7.575, 6.843]]}}, "run_times": ["melt and quench on the learned potential PET-MAD-S 1.6, 6 runs (99 to 101 atoms): 1,823 to 4,104 s each on 16 vCPUs (AMD EPYC, Intel Xeon).", "r²SCAN+rVV10 relaxation in VASP, 6 runs (99 to 101 atoms): 1,959 to 9,272 s each on 16 vCPUs (AMD EPYC, Intel Xeon).", "r²SCAN response to a field in VASP, 4 runs (99 to 101 atoms): 1,289 to 2,983 s each on 16 vCPUs (AMD EPYC, Intel Xeon).", "r²SCAN+rVV10 force constants in VASP, 4 runs (99 to 101 atoms): 935 to 2,340 s each on 16 vCPUs (AMD EPYC).", "r²SCAN+rVV10 elastic constants in VASP, 6 runs (99 to 101 atoms): 1,881 to 3,486 s each on 16 vCPUs (AMD EPYC, Intel Xeon).", "HSE06 levels in VASP, 4 runs (99 to 101 atoms): 175 to 312 s each on 16 vCPUs (AMD EPYC, Intel Xeon).", "r²SCAN optical spectrum in VASP, 4 runs (99 to 101 atoms): 984 to 1,539 s each on 16 vCPUs (AMD EPYC, Intel Xeon)."]}